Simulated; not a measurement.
{"formula": "C30H22Cl4CuN8O4", "space_group": "P-1", "property": "refractive index and optical absorption", "method": {"name": "r²SCAN+rVV10 by independent particles, moved to HSE06's gap, without excitons, local fields, phonons or spin–orbit coupling", "program": "dft", "known_error": "We have no test on magnets, and in our tests on 54 other crystals with direct gaps over 1.2 eV, it missed the refractive index measured below the gap by 3% on average."}, "notes": ["In a magnet one shift for all transitions is crude, and those within an ion's own shell, which colour many such crystals, are missing. Local fields would lower the index and the absorption most for light polarised perpendicular to its chains.", "The onsets share the error of HSE06's gap. In our tests on nine magnetic oxides of copper, HSE06's gap was always wider than the measured one, by 1.4 eV on average.", "Coordinates of k are in the reciprocal axes of the conventional cell.", "The remaining notes are on the crystal's structure and ground state.", "Without a U, the gap in r²SCAN+rVV10 of a compound with moments on an open d shell can be several times too narrow.", "r²SCAN+rVV10 can choose the wrong magnetic order, or give one to a crystal that really has none."], "caution": "The crystal's structure or ground state is in some doubt; see the notes after the results.", "values": {"refractive_index_at_long_wavelengths": 1.9, "electronic_permittivity": 3.61, "refractive_index_at_589_nm": 2.01, "refractive_index_at_589_nm_by_polarisation": {"at 36° from a": 1.65, "at 24° from c": 1.9, "at 60° from a": 2.39}, "birefringence_at_long_wavelengths": 0.584, "birefringence_at_589_nm": 0.746, "abbe_number": null, "onset_of_direct_absorption_at_1_per_μm_eV": 3.04, "onset_above_band_gap_eV": 0.47, "onset_of_direct_absorption_at_10_per_μm_eV": 3.31, "direct_absorption_at_589_nm_per_μm": 0, "efficiency_of_an_ideal_solar_cell_0.5_μm_thick_by_direct_absorption_percent": 4.5}, "structure": {"cell": {"a": 7.495, "b": 7.932, "c": 13.002, "alpha": 75.54, "beta": 89.95, "gamma": 74.61}, "sites": [["Cu", "1a", 0, 0, 0], ["C", "2i", 0.0294, 0.9948, 0.7045], ["C", "2i", 0.0459, 0.9071, 0.3969], ["C", "2i", 0.089, 0.0314, 0.214], ["C", "2i", 0.1447, 0.379, 0.3474], ["C", "2i", 0.1631, 0.622, 0.0863], ["C", "2i", 0.1816, 0.5919, 0.9812], ["C", "2i", 0.2375, 0.8416, 0.4181], ["C", "2i", 0.2388, 0.5119, 0.28], ["C", "2i", 0.2797, 0.9587, 0.2324], ["C", "2i", 0.3052, 0.4316, 0.9662], ["C", "2i", 0.3223, 0.3972, 0.8586], ["C", "2i", 0.3547, 0.8678, 0.3353], ["C", "2i", 0.4009, 0.338, 0.16], ["C", "2i", 0.4144, 0.3115, 0.0535], ["C", "2i", 0.4407, 0.837, 0.9567], ["O", "2i", 0.0586, 0.7624, 0.1042], ["O", "2i", 0.5028, 0.2387, 0.2371], ["N", "2i", 0.0133, 0.1324, 0.1092], ["N", "2i", 0.0867, 0.71, 0.8922], ["N", "2i", 0.2623, 0.489, 0.1712], ["N", "2i", 0.3182, 0.9577, 0.9638], ["H", "2i", 0.01, 0.391, 0.3101], ["H", "2i", 0.0434, 0.117, 0.5387], ["H", "2i", 0.1234, 0.4095, 0.4247], ["H", "2i", 0.1782, 0.9399, 0.7212], ["H", "2i", 0.1569, 0.6504, 0.2713], ["H", "2i", 0.2305, 0.2399, 0.3606], ["H", "2i", 0.2165, 0.3321, 0.8441], ["H", "2i", 0.302, 0.5223, 0.7962], ["H", "2i", 0.37, 0.9778, 0.1681], ["H", "2i", 0.3764, 0.494, 0.3156], ["H", "2i", 0.4562, 0.304, 0.8538], ["Cl", "2i", 0.3271, 0.7334, 0.5466], ["Cl", "2i", 0.4078, 0.2116, 0.6409]], "relaxed_in": "r²SCAN+rVV10", "starting_structure": "a measured one from the Crystallography Open Database"}, "ground_state": {"method": "r²SCAN+rVV10", "program": "dft", "energy_above_hull_meV_per_atom": 329, "magnetic_order": "ferromagnetic", "kind_of_order_is_decided_in_this_method": false}, "notes_on_the_results": {"notes": ["Every transition is moved up by 1.25 eV, which makes the least direct gap 2.66 eV, as in HSE06. The band gap in HSE06 is 2.57 eV, and without phonons nothing is absorbed between the two.", "The transition across r²SCAN+rVV10's least direct gap, at the zone-boundary point k = (0.5, 0.5, 0.5), is forbidden or nearly so: its Kane energy 2|p|²/m is under 0.01 eV. The first transition at that point whose mean Kane energy is 1 eV or more lies 0.63 eV higher.", "Direct absorption that is under 1 per μm, but can still matter in a thick piece, begins at the least direct gap of 2.66 eV.", "Some polarisation reaches 1 per μm at 2.84 eV, and at 3.66 eV all of them do, a spread of 0.82 eV. The first polarisation lies at 41° from a and the last at 31° from a, 68° apart. In between, the strongest absorption falls back to 0.28 per μm, at 2.96 eV.", "Up to 10 eV, the mean ε₂, smoothed by 0.1 eV, has 5 peaks, of which the lowest in energy and the most prominent are 4.7 at 3.7 eV, 1.9 at 4.7 eV, 3.5 at 6.2 eV and 2.1 at 9.6 eV.", "The mean index rises by 0.1124 from 656 to 486 nm, for an Abbe number of 9.0, which doesn't count, since the crystal absorbs at or near those wavelengths.", "Sunlight (AM1.5G) offers 5.4 mA/cm² above the band gap of 2.57 eV, of which a film 500 nm thick on a mirror, with no reflection at its front, absorbs 2.2 by direct transitions. With only the radiative loss of a perfect absorber with that gap, a film's efficiency would be 4.5%.", "The remaining notes are on the crystal's structure and ground state.", "Its volume ends 7% smaller than in the measured structure from which it began. The calculation leaves out thermal and zero-point expansion.", "The magnetic order is undecided, since the lowest states are too close to rank with confidence. The spins lie 7.5 Å or more apart and hardly couple, so they would be paramagnetic at all but the lowest temperatures."]}, "run_times": {"this_property": ["HSE06 single point with band energies (69 atoms, 12 k-points, bands at 8 k-points, spin-polarised): 93 s on 32 vCPUs (AMD EPYC).", "r²SCAN+rVV10 single point with independent-particle optics, 2 runs (69 atoms, 72 k-points, spin-polarised): 3.6 min (1 k-point for the optics, 83 empty bands) and 92 min (171 empty bands, k·p interpolation between the k-points) on 16 vCPUs (AMD EPYC).", "Together these used 26 vCPU-hours."]}}